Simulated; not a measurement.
{"formula": "BaCu(SO4)2", "space_group": "P-1", "property": "band gap", "method": {"name": "HSE06, without phonons or spin–orbit coupling", "program": "dft", "known_error": "In our tests on nine magnetic oxides of copper, HSE06's gap was always wider than the measured one, by 1.4 eV on average."}, "notes": ["Whether the gap is direct is judged in the zone of the magnetic cell, which is twice as large as the crystal's primitive cell and folds its bands.", "Excitations within a partly filled d shell can absorb light far below this gap.", "The remaining notes are on the crystal's structure and ground state.", "r²SCAN can choose the wrong magnetic order, or give one to a crystal that really has none."], "values": {"band_gap_eV": 4.1, "gap_type": "indirect, but nearly direct", "least_direct_gap_eV": 4.12, "sizes_of_the_largest_moments_within_atomic_spheres_μB": {"Cu": 0.81}}, "structure": {"cell": {"a": 4.765, "b": 4.898, "c": 7.852, "alpha": 87.91, "beta": 72.66, "gamma": 61.83}, "sites": [["Ba", "1a", 0, 0, 0], ["Cu", "1g", 0, 0.5, 0.5], ["S", "2i", 0.4954, 0.2619, 0.7283], ["O", "2i", 0.1763, 0.7396, 0.3343], ["O", "2i", 0.2421, 0.5195, 0.6612], ["O", "2i", 0.3725, 0.3291, 0.9281], ["O", "2i", 0.4658, 0.0424, 0.3197]], "relaxed_in": "r²SCAN", "starting_structure": "a calculated one from the Alexandria database"}, "ground_state": {"method": "r²SCAN", "program": "dft", "energy_above_hull_meV_per_atom": 28, "band_gap_eV": 1.31, "magnetic_order": "antiferromagnetic"}, "notes_on_the_results": {"notes": ["The remaining notes are on the crystal's structure and ground state.", "The crystal's relaxation began in space group R-3 with 12 atoms in the primitive cell, and didn't keep that symmetry."]}, "run_times": {"this_property": ["HSE06 single point with band energies (24 atoms, 30 k-points, bands at 6 k-points, spin-polarised): 64 s on 16 vCPUs (AMD EPYC)."]}}